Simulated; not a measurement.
{"formula": "YMg2ZrAu4", "space_group": "P4/mmm", "property": "phonon-limited electrical resistivity", "method": {"name": "Harmonic phonons and their coupling to the electrons by linear response in PBEsol, with spin–orbit coupling, and then the Boltzmann equation, whose result our own script scales to the converged plasma energy", "program": "dft", "known_error": "In our tests on 16 heavy metals it gave 0.6 to 1.3 times the measured resistivities, and typically 0.85 times."}, "notes": ["The mesh of phonons stands for a supercell 13 Å wide. The electrons' smearing of 0.4 eV, with which the phonons were calculated, can hide a weak charge-density wave. For the sums over the Fermi surface, the phonons and their coupling were interpolated onto a much denser mesh.", "The resistivity that is given without an axis is the inverse of the conductivity's mean over directions, the mean free path is a mean too, and the plasma energy a root mean square.", "In our tests on 19 superconductors, which were without spin–orbit coupling, λ in PBEsol missed the value inferred from experiment by a factor of 1.4 on average.", "It's in PBEsol since we don't run r²SCAN's linear response with spin–orbit coupling."], "caution": "Some of these results are doubtful; see the notes after them.", "structure": {"cell": {"a": 4.814, "c": 6.772}, "sites": [["Y", "1a", 0, 0, 0], ["Mg", "1b", 0, 0, 0.5], ["Mg", "1c", 0.5, 0.5, 0], ["Zr", "1d", 0.5, 0.5, 0.5], ["Au", "4i", 0, 0.5, 0.2679]], "relaxed_in": "r²SCAN", "starting_structure": "a calculated one from the Open Quantum Materials Database"}, "values": {"resistivity_300K_microohm_cm": 38, "resistivity_by_axis_300K_microohm_cm": {"a": 39, "c": 36}, "resistivity_rise_300K_percent_per_K": 0.34, "resistivity_77K_microohm_cm": 8.6, "resistivity_of_8nm_wire_along_best_of_three_axes_300K_microohm_cm": 43, "current_weighted_mean_free_path_300K_nm": 3.5, "drude_lifetime_300K_fs": 5.4, "electronic_thermal_conductivity_by_wiedemann_franz_300K_W_per_m_K": 19, "plasma_energy_eV": 4.9, "plasma_energy_by_axis_eV": {"a": 4.9, "c": 4.9}, "root_mean_square_fermi_speed_1e6_m_per_s": 0.56, "states_of_both_spins_at_fermi_level_per_eV_per_atom": 0.57, "electron_phonon_coupling_lambda": 0.79, "transport_electron_phonon_coupling": 0.81, "phonon_energy_below_which_half_of_the_transport_coupling_lies_meV": 5.0, "phonon_energy_below_which_half_of_the_resistivity_at_77K_lies_meV": 4.6}, "ground_state": {"method": "r²SCAN", "program": "dft", "energy_above_hull_meV_per_atom": 0, "magnetic_order": "none"}, "notes_on_the_results": {"notes": ["A separate calculation in r²SCAN, without spin–orbit coupling, gave 25 μΩ cm at 300 K, so either value may be well off.", "The values aren't for the structure given, but for the one to which it relaxes again in PBEsol without spin–orbit coupling, where its volume is 2.2% smaller.", "The density of states is averaged over much less than 0.1 eV, and a mean over that range differs from it.", "In μΩ cm, the resistivity is 1207 times the transport coupling, λ_tr, over the square of the plasma energy in eV, times 0.99 for how fully 300 K excites the phonons, and times 0.94 for the rest: the current favours the states that scatter least, and the bands change within kT of the Fermi level. The rise with temperature and the value at 77 K are by Ziman's formula, which at 77 K lay 10 to 80% above the full Boltzmann equation in our tests.", "The wire is a square one along c, the best of three directions at right angles, whose walls scatter every electron diffusely. Wires in other directions may differ: in our two tests on cubic metals, they gave up to 7% more in NiAl, and about twice as much in ReO₃.", "The mean free path isn't scaled to the converged plasma energy, and its convergence with the mesh for the Fermi surface wasn't checked. With an eighth of the points on the mesh for the Fermi surface, the resistivity comes out within 1%, and the wire's differs by under 1%. The full mesh's density of states is within 3% of the converged one. There were 2 runs, in which the phonons' mesh, the k-points and the Fermi surface's mesh stood for supercells of the following widths. At 12, 35 and 93 Å, the softest phonons depended much on their interpolation, and λ was 0.77. The run at 13, 27 and 108 Å gave this result. At q = (0.5, 0, 0.5) and q = (0.5, 0.5, 0.5) in the reciprocal axes of the cell that is given, where a distortion would double the primitive cell, the phonons are merely interpolated, so an instability there could be missed. Plainly interpolated, some phonons would be imaginary, and only their correction on a finer mesh of k-points makes them real, so λ is rougher than usual."]}, "run_times": {"this_property": ["PBEsol single point, 2 runs (8 atoms): 8 s (64 k-points) and 21 s (576 k-points) on 4 vCPUs (Intel Xeon).", "PBEsol relaxation (8 atoms, 256 k-points, 4 steps): 23 s on 4 vCPUs (Intel Xeon).", "PBEsol+SOC DFPT electron–phonon coupling with its ground state, Boltzmann resistivity and Eliashberg equations, 2 runs (8 atoms): 30 min (144 k-points, 18-point q-mesh, 9,216-point fine k- and q-mesh) and 1.8 h (216 k-points, 8-point q-mesh, 4,096-point fine k- and q-mesh) on 60 vCPUs (Intel Xeon).", "Together these used 135 vCPU-hours."]}}